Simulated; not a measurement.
{"reaction": "As(vinyl)3 → As(vinyl)2 + vinyl", "what": "Loss of vinyl from trivinylarsine as a radical, in the gas", "ligands": {"vinyl": "vinyl"}, "about": "Each species is calculated as one uncharged molecule in vacuum, in its lowest form found, whatever its form in a real solid, liquid or vapour. Molecules are chosen to fill series, and some have never been made.", "series": ["Loss of vinyl from M(vinyl)3 as a radical, in the gas", "Loss of X from AsX3 as a radical, in the gas", "Loss of vinyl from As(vinyl)Z2 as a radical, in the gas"], "method": {"program": "The DFT code, in Gaussian basis sets, with all electrons and scalar relativity (X2C).", "structures": "Shapes, conformers and spins were searched with the learned potential OrbMol-v2. The lowest few of each spin were then relaxed in PBE0-D3(BJ), which also gave the harmonic vibrations. That used x2c-TZVPPall on C and H, and the energies' basis on other atoms.", "energies": "Single points on those structures, each with a search for lower electronic states, in x2c-TZVPPall (quadruple zeta from K on) with added diffuse functions, and with no counterpoise correction. Open shells are unrestricted, and so is a singlet where that lowers it. Each species has the spin that is lowest in ωB97M-V, which is the main method. ωB97M(2) is a double hybrid.", "CCSD(T)": "On restricted Hartree–Fock orbitals, in x2c-TZVPPall, plus MP2's change on going to x2c-QZVPPall with added diffuse functions. Hf to Hg instead have cc-pwCVTZ-PP and cc-pwCVQZ-PP, with core potentials. The valence is correlated, with any shells just under it, and the rest is frozen. It isn't extrapolated to a complete basis.", "thermal_terms": "An ideal gas at 1 bar, of rigid rotors with PBE0-D3(BJ)'s unscaled harmonic vibrations. The entropy of modes under about 100 cm⁻¹ is damped by Grimme's formula. Only one conformer counts, so entropies and free energies of floppy molecules are rough. All the methods share these terms, and the spin–orbit shift.", "charges_and_bond_orders": "Intrinsic charges and spin populations come from the DFT code's own form of intrinsic atomic orbitals, and bond orders are Wiberg–Mayer indices in similar orbitals.", "spin_orbit_coupling": "Only degenerate radicals' first-order lowering is counted, from their PBE0 orbitals, or for a free atom from the DFT code's built-in PBE atom."}, "check_against_measurements": "This reaction counts as unchecked, as the check had too few cases like it. On 36 measured main-group bond enthalpies (nearly all to H, halogens or alkyls, and none of them to Ga or In), ωB97M-V is off by a mean of 10 kJ/mol (3.1%), and passes the marks that were set beforehand.", "check_of_the_search": "Of 139 random reactions that were searched again, with 2.5 times the effort and other random starts, 0 of 263 species and 2 of 32 saddles came out over 4 kJ/mol lower. The largest fall in a barrier was 41 kJ/mol (13%). The reaction enthalpies moved by a mean of 0.1 kJ/mol (0.04%). That leaves out 1 whose repeat hadn't ended.", "products_less_reactants": {"enthalpy_at_298_K_kJ_per_mol": {"ωB97M-V": 280.2, "PBE0-D3(BJ)": 269.8, "r²SCAN-D4": 247.5, "ωB97M(2)": 290.2, "CCSD(T)": 282.4}, "agreement": "The 5 values agree on its sign. They span 43 kJ/mol, or 15% of ωB97M-V's.", "its_parts_kJ_per_mol": {"ωB97M-V electronic energy": 295.4, "spin–orbit shift": 0.0, "PBE0-D3(BJ) zero-point energy": -18.1, "heating to 298 K": 2.9}, "PBE0-D3(BJ)_entropy_at_298_K_J_per_mol_K": 170, "ωB97M-V_Gibbs_energy_at_1_bar_kJ_per_mol": {"298 K": 230, "500 K": 194, "700 K": 158}, "D3(BJ)_dispersion's_part_of_PBE0's_value_kJ_per_mol": 12.2}, "the_broken_bond_in_PBE0-D3(BJ)": {"ligand": "vinyl", "distances_Å": {"As–C": 1.944}, "bond_order": 0.95, "relaxed_force_constant_N_per_m": 248, "ligand's_intrinsic_charge_e": -0.2, "ligand's_Bader_charge_e": -0.34, "electronic_energy_to_part_the_unrelaxed_fragments_kJ_per_mol": 319, "their_relaxation_afterwards_kJ_per_mol": {"the rest": -20, "the ligand": -15}}, "ceilings_on_the_rate": {"method": "A rough ceiling, as no path was searched: the equilibrium constant, times the rate at which the two products would rejoin if every collision of hard spheres 5 Å across did so, and at most kT/h. A barrier to rejoining, a change of spin or the need to line up makes the real rate lower, perhaps by powers of ten. It's the forward rate alone, in the high-pressure limit, so a small molecule at a reactor's pressure can be far slower, and a surface far faster. The rates aren't checked against measurements, and an error of 10 kJ/mol changes one 8-fold at 300 °C. The methods share their entropies, whose error can be tenfold too, and isn't in the spread.", "200 °C": {"log10_of_the_rate_per_s": {"ωB97M-V": -12.0, "PBE0-D3(BJ)": -10.9, "r²SCAN-D4": -8.4, "ωB97M(2)": -13.1, "CCSD(T)": -12.3}, "spread_across_methods_in_powers_of_ten": 4.7, "in_ωB97M-V": {"set_by": "the products' parting", "ΔH_kJ_per_mol": 280, "log10_of_the_prefactor_of_exp(−ΔH/RT)_per_s": 18.9}}, "300 °C": {"log10_of_the_rate_per_s": {"ωB97M-V": -6.6, "PBE0-D3(BJ)": -5.7, "r²SCAN-D4": -3.6, "ωB97M(2)": -7.5, "CCSD(T)": -6.8}, "spread_across_methods_in_powers_of_ten": 3.9, "in_ωB97M-V": {"set_by": "the products' parting", "ΔH_kJ_per_mol": 279, "log10_of_the_prefactor_of_exp(−ΔH/RT)_per_s": 18.8}}, "400 °C": {"log10_of_the_rate_per_s": {"ωB97M-V": -2.8, "PBE0-D3(BJ)": -2.0, "r²SCAN-D4": -0.3, "ωB97M(2)": -3.6, "CCSD(T)": -3.0}, "spread_across_methods_in_powers_of_ten": 3.3, "in_ωB97M-V": {"set_by": "the products' parting", "ΔH_kJ_per_mol": 278, "log10_of_the_prefactor_of_exp(−ΔH/RT)_per_s": 18.8}}}, "species": [{"species": "As(vinyl)3", "name": "trivinylarsine", "formula": "C6H9As", "spin": "singlet", "starts_relaxed": {"by the learned potential": 48, "by DFT, until clearly higher": 3}, "in_PBE0-D3(BJ)": {"bonds_to_the_centre": [{"ligand": "vinyl", "count": 3, "distances_Å": {"As–C": 1.943}, "bond_order": 0.94, "relaxed_force_constant_N_per_m": 261, "ligand's_intrinsic_charge_e": -0.18}], "angles_degrees": {"C–As–C": [96, 97]}, "centre's_charge_e": {"intrinsic": 0.57, "Bader": 0.98}, "dipole_moment_D": 0.83, "highest_filled_level_eV": -6.75, "orbital_gap_eV": 6.1, "zero_point_energy_kJ_per_mol": 333.9, "entropy_at_298_K_J_per_mol_K": 405, "strongest_harmonic_infrared_bands_[cm⁻¹,km/mol]": [[619, 76], [970, 28], [989, 63], [1028, 42], [3131, 35]], "atoms_Å": "As 0.000 0.000 0.000; C 2.428 1.522 -0.096; C 1.228 1.434 0.460; H 3.115 2.325 0.151; H 2.774 0.791 -0.819; H 0.898 2.175 1.184; C -2.706 1.090 0.060; C -1.490 1.158 -0.463; H -3.511 1.728 -0.292; H -2.950 0.393 0.855; H -1.280 1.860 -1.267; C -0.682 -1.681 2.218; C -0.570 -0.427 1.802; H -0.460 -2.518 1.565; H -0.999 -1.922 3.228; H -0.800 0.400 2.470"}}, {"species": "As(vinyl)2", "name": "divinylarsenic", "formula": "C4H6As", "spin": "doublet", "⟨S²⟩_in_ωB97M-V": 0.775, "starts_relaxed": {"by the learned potential": 32, "by DFT, until clearly higher": 1}, "in_PBE0-D3(BJ)": {"bonds_to_the_centre": [{"ligand": "vinyl", "count": 2, "distances_Å": {"As–C": 1.9}, "bond_order": 1.1, "relaxed_force_constant_N_per_m": 272, "ligand's_intrinsic_charge_e": -0.19}], "angles_degrees": {"C–As–C": [98]}, "centre's_charge_e": {"intrinsic": 0.38, "Bader": 0.7}, "centre's_intrinsic_spin_population": 0.77, "dipole_moment_D": 0.88, "highest_filled_level_eV": -5.62, "orbital_gap_eV": 2.87, "zero_point_energy_kJ_per_mol": 219.7, "entropy_at_298_K_J_per_mol_K": 341, "strongest_harmonic_infrared_bands_[cm⁻¹,km/mol]": [[508, 23], [946, 62], [1006, 50], [3136, 20], [3151, 13]], "atoms_Å": "As 0.000 0.000 0.000; C 2.314 -1.613 -0.410; C 1.800 -0.561 0.238; H 3.342 -1.924 -0.266; H 1.722 -2.198 -1.107; H 2.426 0.002 0.926; C -1.037 2.258 1.397; C 0.033 1.482 1.189; H -1.005 3.102 2.077; H -1.981 2.077 0.892; H 0.960 1.698 1.714"}}, {"species": "vinyl", "name": "vinyl radical", "formula": "C2H3", "smiles": "[CH]=C", "spin": "doublet", "⟨S²⟩_in_ωB97M-V": 0.762}], "run_times": ["search over shapes, conformers and spins, with the learned potential OrbMol-v2, 3 runs (5 to 16 atoms): 14 to 197 s each on 4 vCPUs (AMD EPYC).", "PBE0-D3(BJ) relaxations and vibrations, in the DFT code (16 atoms): 245 s on 8 vCPUs (AMD EPYC).", "single points in four functionals, with PBE0's charges and bond orders, in the DFT code (16 atoms): 93 s on 8 vCPUs (AMD EPYC).", "PBE0-D3(BJ) relaxations and vibrations, in the DFT code, 2 runs (5 to 11 atoms): 19 to 166 s each on 4 vCPUs (AMD EPYC).", "single points in four functionals, with PBE0's charges and bond orders, in the DFT code, 2 runs (5 to 11 atoms): 16 to 82 s each on 4 vCPUs (AMD EPYC).", "CCSD(T) in a triple-zeta basis, and MP2 in a quadruple-zeta one, in the DFT code, 2 runs (11 to 16 atoms): 166 to 180 s each on 16 vCPUs (AMD EPYC).", "CCSD(T) in a triple-zeta basis, and MP2 in a quadruple-zeta one, in the DFT code (5 atoms): 8 s on 4 vCPUs (AMD EPYC).", "PBE0-D3(BJ) single points of the two unrelaxed fragments, in the DFT code (11 atoms): 8 s on 4 vCPUs (AMD EPYC)."]}